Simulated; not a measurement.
{"formula": "ScCu2Ga", "space_group": "Fm-3m", "property": "a calculation that gave no result", "of": {"calculation": "a search for hops corrected by DFT", "settings": {"ion": "Cu", "by": "interstitial", "directions": 1}}, "method": {"name": "a search for hops corrected by DFT, for the crystal as relaxed in r²SCAN", "program": "UPET 0.3.1, and the DFT code"}, "structure": {"cell": {"a": 6.132}, "sites": [["Sc", "4a", 0, 0, 0], ["Cu", "8c", 0.25, 0.25, 0.25], ["Ga", "4b", 0.5, 0.5, 0.5]], "relaxed_in": "r²SCAN", "starting_structure": "a measured one from the Crystallography Open Database"}, "ground_state": {"method": "r²SCAN", "program": "dft", "energy_above_hull_meV_per_atom": 21, "magnetic_order": "none"}, "notes_on_the_results": {"notes": ["No barrier is given for interstitial Cu, since one candidate hop's saddle wasn't reached or wasn't sought, and the learned potential's rough energy halfway along it, 0.08 eV in this supercell, leaves open that this hop gives a lower path, once 0.16 eV is allowed for that energy's error. The search ran in the learned potential PET-MAD, in a supercell of 64 atoms that repeats every 10.6 Å, with the crystal's lattice held. The interstitial is neutral, since the crystal is a metal. As the potential relaxes it in this supercell, without DFT, the interstitial can rest in several forms. Form A is at (0.00, 0.19, 0.50), with 1 Ga at 2.11 Å, 4 Cu at 2.33 Å and 1 Sc at 2.33 Å. Form B, which is 0.19 eV higher, is a pair of Cu atoms 2.14 Å apart that share one Cu site. Form C, which is 0.22 eV higher, is at (0.00, 0.17, 0.33), with 1 Ga at 2.12 Å and 2 Cu at 2.18 Å. In r²SCAN, form A is the lowest, and form C is 0.21 eV higher and form B is 0.26 eV higher. Energies are counted from the interstitial's lowest form, and the potential's values, in the same supercell, are in brackets. Those values, all of the potential's other figures below and the lengths of the hops come from structures that the potential relaxed and DFT didn't. The interstitial's hops calculated in r²SCAN are one from form C to form B, in which 2 atoms move, but not in step, by 1.04 and 0.86 Å, with its saddle at 0.21 eV (0.22); one from form A to form B, in which 2 atoms move together, by 1.07 and 1.04 Å, at 0.26 eV (0.19). For the lowest interstitial, the form that is 0.26 eV higher and the saddle at 0.26 eV, DFT's energy is that of a structure which the potential relaxed and DFT didn't. The potential's own energies, on structures that it relaxed and DFT didn't, give 0.19 eV in this supercell. Taken as they stand, DFT's give a path in all three directions at 0.26 eV. That figure is at best an upper limit, and doesn't count as a value. The potential's own figures are also in doubt, since the interstitial's forms shift against each other by 0.23 eV between supercells of 64 and 256 atoms. Within one search, any second potential only recalculates the energies, with no atom moved, and its figures aren't given here."]}, "run_times": {"this_calculation": ["The learned potential PET-MAD, relaxations and nudged elastic bands for an interstitial's hops, then single points of the smaller cell in PET-OMat (65 atoms, at least 5 paths, minima and saddles relaxed again with 257 atoms): 5.2 min on 16 vCPUs (AMD EPYC).", "The learned potential PET-MAD, finite-difference Hessian to precondition DFT's steps, 5 runs (65 atoms): 47 to 80 s each on 4 vCPUs, summing to 6.0 min.", "r²SCAN single point, 7 runs (65 atoms, 4×4×4 k-mesh): 84 s to 3.0 min each on 16 vCPUs (AMD EPYC), summing to 14 min.", "Together these used 5.5 vCPU-hours."]}}